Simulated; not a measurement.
{"formula": "Ba2Se3S", "space_group": "P1", "property": "electric field gradients and quadrupole couplings", "method": {"name": "r²SCAN+rVV10", "program": "dft", "known_error": "In our tests on 74 crystals, 83 quadrupole couplings of various elements lay typically 10% from the measured ones, and within 25% four times in five, though small ones can be far off."}, "notes": ["The gradients are for atoms at rest. Vzz is the tensor's principal value of largest size. A coupling is the size of eQVzz/h, for the isotope's tabulated quadrupole moment Q (Stone, IAEA, INDC(NDS)-0833, 2021). A site's number counts its element's sites in the structure's order.", "The remaining notes are on the crystal's structure and ground state.", "The gap in r²SCAN+rVV10 is typically 20 to 30% too narrow, by our tests."], "structure": {"cell": {"a": 4.877, "b": 5.402, "c": 8.501, "alpha": 85.95, "beta": 73.9, "gamma": 63.67}, "sites": [["Ba", "1a", 0, 0, 0], ["Ba", "1a", 0.2397, 0.4988, 0.4918], ["Se", "1a", 0.6194, 0.0321, 0.7171], ["Se", "1a", 0.6194, 0.4638, 0.7746], ["Se", "1a", 0.839, 0.5493, 0.2227], ["S", "1a", 0.3908, 0.9561, 0.2679]], "relaxed_in": "r²SCAN+rVV10", "starting_structure": "a calculated one from the Open Quantum Materials Database"}, "values": {"sites": {"Ba1": {"Vzz_1e21_V_per_m2": -3.2, "asymmetry": 0.46, "isotope": "137Ba", "quadrupole_coupling_size_MHz": 18.3, "highest_NQR_line_MHz": 9.45}, "Ba2": {"Vzz_1e21_V_per_m2": -2.56, "asymmetry": 0.64, "isotope": "137Ba", "quadrupole_coupling_size_MHz": 14.6, "highest_NQR_line_MHz": 7.78}, "Se1": {"Vzz_1e21_V_per_m2": 57.4, "asymmetry": 0.11}, "Se2": {"Vzz_1e21_V_per_m2": 57.5, "asymmetry": 0.1}, "Se3": {"Vzz_1e21_V_per_m2": 61.8, "asymmetry": 0.07}, "S": {"Vzz_1e21_V_per_m2": 26.1, "asymmetry": 0.1, "Vzz_axis": "towards a neighbouring Se", "isotope": "33S", "quadrupole_coupling_size_MHz": 43.9, "highest_NQR_line_MHz": 22.0}}}, "ground_state": {"method": "r²SCAN+rVV10", "program": "dft", "energy_above_hull_meV_per_atom": 24, "magnetic_order": "none"}, "notes_on_the_results": {"notes": ["By Löwdin's projections, S's p orbital along the axis of Vzz holds 1.08 electrons, and the two across it 1.74 each on average. These counts move charge from anions to cations, so they compare only between sites with like neighbours, and to about 0.03 electron. In our tests such counts followed large changes of a gradient, but not always those of about 10%."]}, "run_times": {"this_property": ["r²SCAN+rVV10 single point with electric field gradients (6 atoms, 224 k-points): 11 s on 16 vCPUs (AMD EPYC).", "r²SCAN+rVV10 single point (6 atoms, 224 k-points): 13 s on 16 vCPUs (AMD EPYC).", "Together these used 6.4 vCPU-minutes."]}}